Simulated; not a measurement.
{"formula": "RbCrMoF6", "space_group": "C2/c", "property": "magnetic ground state among collinear orders", "method": {"name": "r²SCAN+U (U = 1 eV on Cr and 2.7 eV on Mo)", "program": "dft", "known_error": "On oxides and halides with a U in our tests, it told rightly whether a magnet has a net moment or is an antiferromagnet in 158 of 184, missed measured ordered moments by 0.3 μB on average, and gave an order to 10 of 11 that really have none. Its competing phases and elements may have used any of our builds. Put on one zero, their energies agreed within 0.13 meV per atom in nine of ten, but about one magnetic run in fifty ended in another state."}, "notes": ["The moments are spins alone, and a site's is that within a sphere whose radius is about 0.4 of its atom's shortest bond. That holds only a third to three quarters of a 4d or 5d ion's spin.", "A label such as F2 counts that element's sites, in the structure's order.", "The gap in r²SCAN+U may be too narrow, but a U on Mo or W can also open a gap in a crystal that is really a metal.", "With a U, an order of the d orbitals can distort a crystal far more than it really does."], "caution": "Some of these results are doubtful; see the notes after them.", "values": {"magnetic_order": "antiferromagnetic", "kind_of_order_is_decided_in_this_method": true, "net_moment_μB_per_formula_unit": 0.0, "site_moments_μB": {"Cr": [3.16, -3.16], "Mo": [1.7, -1.7], "F2": [0.06, -0.06]}, "list_of_orders": [{"order": "the ground state's order (spins opposed in all of the Cr–Mo pairs at 3.18 Å, none at 3.30 Å and none at 5.97 Å)", "energy_meV_per_magnetic_atom": -1.2}, {"order": "spins opposed in all of the Cr–Mo pairs at 3.18 Å, none at 3.30 Å and half at 5.97 Å", "energy_meV_per_magnetic_atom": -1.2}, {"order": "spins opposed in all of the Cr–Mo pairs at 3.18 Å, none at 3.30 Å and all at 5.97 Å", "energy_meV_per_magnetic_atom": -1.2}, {"order": "parallel spins", "energy_meV_per_magnetic_atom": 0}, {"order": "Cr opposed to Mo (spins opposed in all of the Cr–Mo pairs at 3.18 Å, all at 3.30 Å and all at 5.97 Å)", "energy_meV_per_magnetic_atom": 12.1}]}, "structure": {"cell": {"a": 5.801, "b": 9.45, "c": 11.983, "beta": 91.69}, "sites": [["Rb", "4a", 0, 0, 0], ["Cr", "4e", 0, 0.3214, 0.25], ["Mo", "4e", 0, 0.6555, 0.25], ["F", "8f", 0.1323, 0.4819, 0.3419], ["F", "8f", 0.1569, 0.1986, 0.8503], ["F", "8f", 0.1873, 0.1716, 0.3315]], "relaxed_in": "r²SCAN+U (U = 1 eV on Cr and 2.7 eV on Mo)", "starting_structure": "a calculated one from the Alexandria database"}, "ground_state": {"method": "r²SCAN+U", "program": "dft", "energy_above_hull_meV_per_atom": 91}, "notes_on_the_results": {"notes": ["By their coarse meshes of k-points, the list's energies can be several meV off.", "The crystal's relaxation began in space group P-31c with 18 atoms in the primitive cell, and didn't keep that symmetry.", "The lowest calculated mixture of competing phases rests on the fitted energy of Mo, with which that metal's compounds are usually off by 0.1 eV for each of its atoms, and seldom by over 0.3. Alloys and other metal-rich compounds of Mo are left out in r²SCAN+U, and one of them might lower the mixture.", "Spins are opposed in all of the Cr–Mo pairs at 3.16 Å and in none at 3.30 Å. The spins form (010) layers 1.6 to 3.2 Å apart, two up and two down.", "This is the lowest state found from 22 collinear starts. The list's distances and energies, per Cr or Mo atom, are from rougher runs with fewer k-points, on the structure relaxed from parallel spins. With the two compared states relaxed and with the full k-points, this state lies 1.7 meV per Cr or Mo atom below parallel spins. The list leaves out further states, from 0.0 up.", "The electrons with a U may settle in several states, and this is the lowest that a search found in this cell. The orbitals with a U have less symmetry than the starting structure, and the atoms were free to follow. A run that starts from free atoms' orbitals, with high parallel spins, ends instead in a metal. That lies 35 meV per atom above the lowest state that a search of the orbitals finds, with both on a starting guess that a learned potential had relaxed and DFT hadn't."]}}